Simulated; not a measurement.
{"formula": "CoSn2", "space_group": "Cmce", "property": "Bader charges", "method": {"name": "r²SCAN, with Bader's analysis of the density", "program": "our DFT code", "known_error": "In our tests on over 100 crystals, our DFT code's and VASP's mean charges of an element differed by 0.01 e in the median, and by about 0.3 e at most, in perchlorates, where our DFT code's match a calculation with all the electrons."}, "notes": ["Sites are numbered by element in the order of the structure's list, and are given only where an element's atoms differ by 0.05 e or more.", "A Bader charge is not an oxidation state: in a salt it's usually smaller, and in an alloy it also counts how the atoms share the space.", "Our own script averages the atoms' charges, and gives any maximum of the density on a bond between two like atoms of a non-metal or metalloid to those atoms.", "Electrons between the atoms, as in an electride, count as an atom's unless the density has a maximum there.", "The values leave out spin–orbit coupling.", "The remaining notes are on the crystal's structure and ground state.", "r²SCAN puts the magnetic metals Cr, Fe and Co too low in energy beside many of their compounds, so one that has been made can seem unstable, most of all where that element is among its competing phases. r²SCAN puts grey tin, the reference for Sn, about 0.1 eV per atom too far below white tin, the metal (against the real difference in Mehl et al., arXiv:2010.07168). So a metal's formation energy can be about 0.1 eV too high for each Sn atom, as our fit to measured intermetallics also finds, with a wide scatter. That changes its energy above the hull only where elemental Sn is a competing phase."], "caution": "The crystal's structure or ground state is in some doubt; see the notes after the results.", "structure": {"cell": {"a": 11.828, "b": 6.179, "c": 6.183}, "sites": [["Co", "8d", 0.1155, 0, 0], ["Sn", "8e", 0.25, 0.2452, 0.25], ["Sn", "8f", 0, 0.1664, 0.6671]], "relaxed_in": "r²SCAN", "starting_structure": "a calculated one from the Open Quantum Materials Database"}, "values": {"mean_charges_e": {"Co": -0.41, "Sn": 0.21}, "charges_of_unlike_sites_e": {"Sn1": 0.24, "Sn2": 0.18}, "mean_basin_volumes_Å3": {"Co": 14.2, "Sn": 21.1}}, "ground_state": {"method": "r²SCAN", "program": "our DFT code", "energy_above_hull_meV_per_atom": 70, "magnetic_order": "antiferromagnetic", "kind_of_order_is_decided_in_this_method": false}, "notes_on_the_results": {"notes": ["The remaining notes are on the crystal's structure and ground state.", "Another structure of this formula, one built by analogy with a form of IrSn₂, in space group Fm-3m, lies 13 meV per atom below the crystal.", "The magnetic order is undecided, since the lowest states are too close to rank with confidence. DFT often gives a metal weak moments that the real one lacks, so this one's may not be real."]}, "run_times": {"this_property": ["Our DFT code, r²SCAN single point with Bader charges (12 atoms, 448 k-points, spin-polarised): 1.8 min on 16 vCPUs (AMD EPYC)."]}}